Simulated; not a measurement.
{"formula": "Sr2MgPd2Zn", "space_group": "Ibam", "property": "orbital make-up of the electronic states", "method": {"name": "r²SCAN, with Löwdin's projections of the states", "program": "our DFT code", "known_error": "In our tests on 61 crystals, our DFT code and VASP agreed within 0.05 eV on a centre and 1 point on a share nine times in ten, but another choice of orbitals often changes a share by 10 to 60% of itself, and typically moves a centre by 0.1 eV, or by 0.3 for an early metal's d and 0.7 for a metal's p."}, "notes": ["Our DFT code projects the states on free atoms' orbitals, made orthogonal by Löwdin's method, and our own script averages over energy, so counts and shares are approximate.", "A shell's centre is the mean energy of the middle 80% of its filled states, over all its element's atoms, and its marks are the means around their 10% and 90% points. Its count includes its share of the bonds, so a formally empty shell has one too.", "In our tests against measurement (in arXiv:1505.05245 and arXiv:2007.11150), r²SCAN put the d states of Zn and Cd 1.6 to 3.2 eV too high.", "Energies are from the Fermi level, and states are counted down to −12 eV, or −17 for Zn 3d. A shell may have gaps between its marks, so its centre is a mean and needn't be a level. Weight in a distant band can pull a mark far out, and the centre too.", "Densities of states are of both spins, and are converged to about 5%, except beside narrow peaks and in dips. Those at the Fermi level are averaged over about 0.1 eV, so beside a steep edge they take in its tail.", "The empty d shell of Sr is projected on for the shares, and not for the counts.", "The d shell of Sr is wide enough to take in part of the neighbours' states, so its weight at the Fermi level can be too high."], "caution": "Some of these results are doubtful; see the notes after them.", "values": {"filled_shells": {"Pd 4d": {"electrons_per_atom": 9.7, "centre_eV": -2.99, "lower_mark_eV": -3.7, "upper_mark_eV": -2.5}, "Zn 3d": {"electrons_per_atom": 10.0, "centre_eV": -7.35, "lower_mark_eV": -7.5, "upper_mark_eV": -7.2}}, "states_at_the_fermi_level_per_eV_per_atom": 0.33, "mean_states_per_eV_per_atom_in_ranges_from_the_fermi_level": {"−1.5 to 0 eV": 0.39, "−0.3 to 0 eV": 0.4, "0 to 0.3 eV": 0.46, "0 to 1.5 eV": 0.58}, "shares_at_the_fermi_level_percent": {"Sr 4d": 37, "Pd 4d": 8, "the rest": 55}, "states_at_the_fermi_level_per_eV_per_atom_of_its_element": {"Sr 4d": 0.36, "Pd 4d": 0.084, "Zn 3d": 0.003}}, "structure": {"cell": {"a": 6.146, "b": 15.36, "c": 6.222}, "sites": [["Sr", "8j", 0.2449, 0.3313, 0], ["Mg", "4a", 0, 0, 0.25], ["Pd", "8j", 0.2402, 0.5991, 0], ["Zn", "4b", 0.5, 0, 0.25]], "relaxed_in": "r²SCAN", "starting_structure": "a calculated one from the Alexandria database"}, "ground_state": {"method": "r²SCAN", "program": "our DFT code", "energy_above_hull_meV_per_atom": 31, "magnetic_order": "none"}, "notes_on_the_results": {"notes": ["Within 1.5 eV of the Fermi level the density of states, per eV and atom and averaged over about 0.1 eV, is highest (0.68) at +0.95 eV. Within 1.5 eV of the Fermi level it is lowest (0.28) at the lower end of that range.", "The rest of the states lies in shells that aren't named, such as most elements' outer s, or in no orbital, as between the atoms. At the Fermi level it is so large that the named shells are a poor description. Most metals' empty p shells aren't projected on, so their neighbours' counts and shares take in part of that weight."]}, "run_times": {"this_property": ["Our DFT code, r²SCAN single point with density of states, 2 runs (12 atoms, 6×6×6 k-mesh, 12×12×12 k-mesh for the density of states): 48 to 63 s each on 16 vCPUs (AMD EPYC).", "Of these, the runs added for the analysis of the shells (methods run: r²SCAN) used 17 vCPU-minutes.", "Of these, the runs added for the analysis of the Fermi level (methods run: r²SCAN) used 13 vCPU-minutes.", "A calculation may also rest on runs that weren't added for it."]}}